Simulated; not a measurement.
{"material": "CuZn(110) on Al-ended Nb₂AlC(0001) (211 MAX structure)", "family": "metal films on conducting carbides and nitrides", "design": {"metal": "CuZn(110)", "substrate": "Nb2AlC(0001):Al"}, "interface": "CuZn(110) on Al-ended Nb₂AlC(0001) (211 MAX structure)", "metal_structure": "caesium chloride", "model": "A clean film on a clean face, at 0 K. It is strained to a common cell with at least six of its atoms to a layer, and never to a smaller one or a multiple of that, even where the two lattices match, so it usually meets the face at many different sites. The work of adhesion is the work to part them, or twice the metal's surface energy if that is less. The contact angle follows from it by the Young–Dupré equation.", "method": "r²SCAN+rVV10 with PAW at 450 eV, in the DFT code. The learned potential PET-MAD searched for the face's reconstruction and the film's placing, and DFT relaxed the lowest that it found, with the ceramic's lower half held and the film's outer layers rigid. There is no dipole correction. Each material's crystal and surface energy, and an insulator's band edges, were calculated once beforehand, and aren't among this design's timed runs.", "check_against_measurements": {"summary": "The work of adhesion was compared with published wetting, mostly read at second hand (Samsonov 1980, Xiao 1996, Nicholas 1998, Frage 2002, and others). Nearly all is of liquid drops, whose works were divided by 0.78, the median ratio of the liquids' measured tensions to the calculated surface energies. Only six pairs on these crystals were scored, too few for a verdict. Changes between Ag, Cu, Co and Ni on TiN were 0.89 J/m² off, against 1.68 for predicting none. The one change of substrate was 2.7 J/m² off, against a single doubtful angle for Co on ZrN, so the least change is supported only for a change of metal. On TiN and TiC, Ag, Cu, Co and Sn came out 0.5 to 1.2 J/m² too high. Pairs that reacted in the laboratory or were disputed were left out, though some are allowed here, such as Co on TiC. The angle was not scored, and the height is unchecked. Those six are all on the rock salt structure. Two that were found later, Cu on Mo₂C and Ag on Ti₂SnC, were missed by 0.1 and 0.2 J/m². The second was calculated to wet fully, so its value is just twice silver's surface energy. The other structures are unchecked, as are films of Sb, Bi and compounds.", "properties": {"work of adhesion": {"bar": "missed, with an error in a change of 1.30 J/m² where at most 0.45 was allowed, on 4 independent changes where 8 were needed", "least_change_taken_as_resolved": "1.5 J/m²"}}}, "warnings": ["This face's ending names its highest atoms, or an ionic crystal's highest cation, which needn't make up its whole outer plane.", "The film is perfectly ordered, and none of its elements is let gather at a face. Its contact angle is only formal."], "work_of_adhesion_J_per_m2": 2.88, "work_to_part_J_per_m2": 2.88, "work_to_part_before_sides_relax_J_per_m2": 3.07, "work_to_part_by_PET_MAD_J_per_m2": 2.35, "given_back_as_sides_relax_J_per_m2": {"film": 0.17, "ceramic": 0.03}, "contact_angle_degrees": 39, "metal_surface_energy_J_per_m2": 1.61, "ceramic_surface_energy_mean_of_both_faces_J_per_m2": 2.66, "first_layer_above_highest_ceramic_atom_angstrom": 2.16, "first_layer_to_nearest_ceramic_atom": {"Cu–Nb": {"least_angstrom": 4.16, "mean_angstrom": 4.49, "film_atoms": 8, "film_atoms_near_the_least": 4, "near_means_within_angstrom": 0.35}, "Cu–C": {"least_angstrom": 5.47, "mean_angstrom": 5.73, "film_atoms": 8, "film_atoms_near_the_least": 6, "near_means_within_angstrom": 0.35}, "Cu–Al": {"least_angstrom": 2.43, "mean_angstrom": 2.49, "film_atoms": 8, "film_atoms_near_the_least": 8, "near_means_within_angstrom": 0.35}, "Zn–Nb": {"least_angstrom": 4.41, "mean_angstrom": 4.68, "film_atoms": 8, "film_atoms_near_the_least": 4, "near_means_within_angstrom": 0.35}, "Zn–C": {"least_angstrom": 5.79, "mean_angstrom": 5.9, "film_atoms": 8, "film_atoms_near_the_least": 8, "near_means_within_angstrom": 0.35}, "Zn–Al": {"least_angstrom": 2.54, "mean_angstrom": 2.65, "film_atoms": 8, "film_atoms_near_the_least": 8, "near_means_within_angstrom": 0.35}}, "in_the_top_angstrom_of_a_cell_of_the_bare_face": "1 Al", "area_angstrom2": 91.5, "film_principal_strains": [0.0104, -0.0525], "angle_as_laid_between_film_shortest_in_plane_bond_and_face_shortest_repeat_degrees": 7.6, "k_mesh": [3, 3, 1], "crystals": ["Nb₂AlC is indexed in P63/mmc, with a = 3.099 Å, c = 13.924 Å, as DFT relaxed it. It started from the Materials Project's entry mp-996162, which PET-MAD relaxed first.", "CuZn is indexed in Pm-3m, with a = 2.906 Å, as DFT relaxed it. It started from the Crystallography Open Database's entry 9008814, which PET-MAD relaxed first."], "structure_relaxed_by_PET_MAD": {"cell_angstrom": [[-1.549, 8.051, 0.0], [-10.846, -2.684, 0.0], [0.0, 0.0, 31.187]], "elements": ["Nb", "Nb", "Nb", "Nb", "Nb", "Nb", "Nb", "Nb", "Nb", "Nb", "Nb", "C", "C", "C", "C", "C", "C", "C", "C", "C", "C", "C", "Nb", "Nb", "Nb", "Nb", "Nb", "Nb", "Nb", "Nb", "Nb", "Nb", "Nb", "Al", "Al", "Al", "Al", "Al", "Al", "Al", "Al", "Al", "Al", "Al", "Nb", "Nb", "Nb", "Nb", "Nb", "Nb", "Nb", "Nb", "Nb", "Nb", "Nb", "C", "C", "C", "C", "C", "C", "C", "C", "C", "C", "C", "Nb", "Nb", "Nb", "Nb", "Nb", "Nb", "Nb", "Nb", "Nb", "Nb", "Nb", "Al", "Al", "Al", "Al", "Al", "Al", "Al", "Al", "Al", "Al", "Al", "Zn", "Zn", "Zn", "Zn", "Zn", "Zn", "Zn", "Zn", "Cu", "Cu", "Cu", "Cu", "Cu", "Cu", "Cu", "Cu", "Zn", "Zn", "Zn", "Zn", "Zn", "Zn", "Zn", "Zn", "Cu", "Cu", "Cu", "Cu", "Cu", "Cu", "Cu", "Cu", "Zn", "Zn", "Zn", "Zn", "Zn", "Zn", "Zn", "Zn", "Cu", "Cu", "Cu", "Cu", "Cu", "Cu", "Cu", "Cu", "Zn", "Zn", "Zn", "Zn", "Zn", "Zn", "Zn", "Zn", "Cu", "Cu", "Cu", "Cu", "Cu", "Cu", "Cu", "Cu"], "positions_angstrom": [[-9.296, 1.791, 5.5], [-10.845, 4.475, 5.5], [-6.196, 1.791, 5.5], [-7.746, 4.475, 5.5], [-7.746, -0.893, 5.5], [-3.098, 1.791, 5.5], [-4.647, 4.475, 5.5], [-4.647, -0.893, 5.5], [-10.845, -0.893, 5.5], [-1.548, 4.475, 5.5], [-3.098, 7.158, 5.5], [-9.296, 0.002, 6.677], [-10.845, 2.686, 6.677], [-6.197, 0.002, 6.677], [-7.746, 2.686, 6.677], [-9.296, 5.369, 6.677], [-3.098, 0.002, 6.677], [-4.647, 2.686, 6.677], [-6.197, 5.369, 6.677], [-10.845, -2.682, 6.677], [-1.548, 2.686, 6.677], [-3.098, 5.369, 6.677], [-7.747, 0.896, 7.939], [-9.296, 3.58, 7.939], [-4.648, 0.896, 7.939], [-6.198, 3.58, 7.939], [-7.747, 6.264, 7.939], [-1.549, 0.896, 7.939], [-3.098, 3.58, 7.939], [-4.648, 6.264, 7.939], [-9.296, -1.787, 7.939], [-10.846, 0.896, 7.939], [-1.549, 6.264, 7.939], [-9.297, 1.789, 10.19], [-10.846, 4.473, 10.19], [-6.198, 1.789, 10.19], [-7.747, 4.473, 10.19], [-7.747, -0.895, 10.19], [-3.099, 1.789, 10.19], [-4.648, 4.473, 10.19], [-4.648, -0.895, 10.19], [-10.846, -0.895, 10.19], [-1.55, 4.473, 10.19], [-3.099, 7.157, 10.19], [-7.75, 0.892, 12.428], [-9.301, 3.581, 12.424], [-4.639, 0.899, 12.448], [-6.184, 3.582, 12.435], [-7.748, 6.265, 12.429], [-1.558, 0.897, 12.459], [-3.092, 3.572, 12.46], [-4.642, 6.265, 12.446], [-9.311, -1.789, 12.437], [-10.861, 0.885, 12.444], [-1.555, 6.262, 12.444], [-9.31, -0.008, 13.682], [-10.854, 2.68, 13.674], [-6.21, 0.007, 13.676], [-7.739, 2.689, 13.66], [-9.3, 5.374, 13.669], [-3.103, 0.008, 13.716], [-4.634, 2.687, 13.704], [-6.187, 5.366, 13.68], [-12.403, 5.369, 13.702], [-1.557, 2.678, 13.727], [-3.089, 5.355, 13.698], [-9.285, 1.797, 14.885], [-10.832, 4.465, 14.913], [-6.196, 1.8, 14.912], [-7.744, 4.476, 14.9], [-7.761, -0.895, 14.917], [-3.103, 1.787, 14.992], [-4.636, 4.48, 14.947], [-4.68, -0.898, 14.907], [-10.844, -0.902, 14.957], [-1.529, 4.477, 14.96], [-3.105, 7.137, 14.93], [-7.768, 1.004, 17.088], [-9.203, 3.571, 17.105], [-4.861, 0.794, 17.17], [-6.201, 3.649, 17.112], [-7.891, 6.216, 17.154], [-1.552, 0.693, 17.176], [-3.011, 3.635, 17.227], [-4.775, 6.316, 17.143], [-9.288, -1.869, 17.163], [-10.696, 0.929, 17.16], [-1.4, 6.285, 17.15], [-13.928, 7.121, 19.51], [-14.776, 11.066, 19.486], [-16.561, 6.497, 19.572], [-17.45, 10.353, 19.387], [-19.386, 5.685, 19.458], [-20.083, 9.777, 19.326], [-22.135, 5.002, 19.384], [-22.879, 9.114, 19.425], [-12.982, 9.443, 19.45], [-12.316, 5.333, 19.134], [-15.65, 8.778, 19.622], [-14.884, 4.756, 19.295], [-18.438, 7.991, 19.34], [-17.415, 4.217, 19.13], [-21.208, 7.361, 19.144], [-20.313, 3.373, 19.302], [-14.285, 9.13, 21.593], [-13.552, 5.055, 21.47], [-17.105, 8.386, 21.54], [-16.262, 4.417, 21.463], [-19.808, 7.727, 21.442], [-18.926, 3.752, 21.401], [-22.397, 7.116, 21.48], [-21.735, 3.028, 21.414], [-12.558, 7.443, 21.576], [-13.335, 11.433, 21.547], [-15.263, 6.788, 21.605], [-16.122, 10.728, 21.54], [-18.045, 6.074, 21.555], [-18.798, 10.092, 21.538], [-20.75, 5.336, 21.532], [-21.454, 9.502, 21.492], [-13.941, 7.084, 23.632], [-14.716, 11.109, 23.632], [-16.652, 6.412, 23.632], [-17.427, 10.438, 23.632], [-19.364, 5.742, 23.632], [-20.139, 9.767, 23.632], [-22.076, 5.071, 23.632], [-22.85, 9.096, 23.632], [-12.972, 9.432, 23.632], [-12.198, 5.406, 23.632], [-15.684, 8.761, 23.632], [-14.909, 4.735, 23.632], [-18.396, 8.09, 23.632], [-17.621, 4.064, 23.632], [-21.107, 7.419, 23.632], [-20.332, 3.393, 23.632], [-14.328, 9.096, 25.687], [-13.554, 5.071, 25.687], [-17.04, 8.425, 25.687], [-16.265, 4.4, 25.687], [-19.752, 7.754, 25.687], [-18.977, 3.729, 25.687], [-22.463, 7.083, 25.687], [-21.688, 3.058, 25.687], [-12.585, 7.419, 25.687], [-13.36, 11.445, 25.687], [-15.297, 6.748, 25.687], [-16.071, 10.774, 25.687], [-18.008, 6.077, 25.687], [-18.783, 10.103, 25.687], [-20.72, 5.406, 25.687], [-21.495, 9.432, 25.687]]}, "structure_relaxed_by_DFT": {"cell_angstrom": [[-1.549, 8.051, 0.0], [-10.846, -2.684, 0.0], [0.0, 0.0, 31.187]], "elements": ["Nb", "Nb", "Nb", "Nb", "Nb", "Nb", "Nb", "Nb", "Nb", "Nb", "Nb", "C", "C", "C", "C", "C", "C", "C", "C", "C", "C", "C", "Nb", "Nb", "Nb", "Nb", "Nb", "Nb", "Nb", "Nb", "Nb", "Nb", "Nb", "Al", "Al", "Al", "Al", "Al", "Al", "Al", "Al", "Al", "Al", "Al", "Nb", "Nb", "Nb", "Nb", "Nb", "Nb", "Nb", "Nb", "Nb", "Nb", "Nb", "C", "C", "C", "C", "C", "C", "C", "C", "C", "C", "C", "Nb", "Nb", "Nb", "Nb", "Nb", "Nb", "Nb", "Nb", "Nb", "Nb", "Nb", "Al", "Al", "Al", "Al", "Al", "Al", "Al", "Al", "Al", "Al", "Al", "Zn", "Zn", "Zn", "Zn", "Zn", "Zn", "Zn", "Zn", "Cu", "Cu", "Cu", "Cu", "Cu", "Cu", "Cu", "Cu", "Zn", "Zn", "Zn", "Zn", "Zn", "Zn", "Zn", "Zn", "Cu", "Cu", "Cu", "Cu", "Cu", "Cu", "Cu", "Cu", "Zn", "Zn", "Zn", "Zn", "Zn", "Zn", "Zn", "Zn", "Cu", "Cu", "Cu", "Cu", "Cu", "Cu", "Cu", "Cu", "Zn", "Zn", "Zn", "Zn", "Zn", "Zn", "Zn", "Zn", "Cu", "Cu", "Cu", "Cu", "Cu", "Cu", "Cu", "Cu"], "positions_angstrom": [[-9.296, 1.791, 5.5], [-10.845, 4.475, 5.5], [-6.196, 1.791, 5.5], [-7.746, 4.475, 5.5], [-7.746, -0.893, 5.5], [-3.098, 1.791, 5.5], [-4.647, 4.475, 5.5], [-4.647, -0.893, 5.5], [-10.845, -0.893, 5.5], [-1.548, 4.475, 5.5], [-3.098, 7.158, 5.5], [-9.296, 0.002, 6.677], [-10.845, 2.686, 6.677], [-6.197, 0.002, 6.677], [-7.746, 2.686, 6.677], [-9.296, 5.369, 6.677], [-3.098, 0.002, 6.677], [-4.647, 2.686, 6.677], [-6.197, 5.369, 6.677], [-10.845, -2.682, 6.677], [-1.548, 2.686, 6.677], [-3.098, 5.369, 6.677], [-7.747, 0.896, 7.939], [-9.296, 3.58, 7.939], [-4.648, 0.896, 7.939], [-6.198, 3.58, 7.939], [-7.747, 6.264, 7.939], [-1.549, 0.896, 7.939], [-3.098, 3.58, 7.939], [-4.648, 6.264, 7.939], [-9.296, -1.787, 7.939], [-10.846, 0.896, 7.939], [-1.549, 6.264, 7.939], [-9.297, 1.789, 10.19], [-10.846, 4.473, 10.19], [-6.198, 1.789, 10.19], [-7.747, 4.473, 10.19], [-7.747, -0.895, 10.19], [-3.099, 1.789, 10.19], [-4.648, 4.473, 10.19], [-4.648, -0.895, 10.19], [-10.846, -0.895, 10.19], [-1.55, 4.473, 10.19], [-3.099, 7.157, 10.19], [-7.745, 0.898, 12.413], [-9.295, 3.582, 12.409], [-4.641, 0.903, 12.434], [-6.185, 3.587, 12.425], [-7.744, 6.27, 12.417], [-1.555, 0.898, 12.441], [-3.092, 3.579, 12.447], [-4.643, 6.268, 12.434], [-9.303, -1.786, 12.418], [-10.853, 0.891, 12.428], [-1.55, 6.263, 12.426], [-9.305, 0.003, 13.663], [-10.84, 2.685, 13.659], [-6.206, 0.01, 13.666], [-7.741, 2.695, 13.648], [-9.294, 5.372, 13.653], [-3.106, 0.003, 13.701], [-4.637, 2.691, 13.693], [-6.189, 5.376, 13.671], [-12.395, 5.364, 13.681], [-1.552, 2.681, 13.707], [-3.087, 5.366, 13.684], [-9.281, 1.797, 14.885], [-10.829, 4.467, 14.904], [-6.2, 1.806, 14.904], [-7.746, 4.483, 14.898], [-7.764, -0.893, 14.901], [-3.103, 1.789, 14.968], [-4.636, 4.488, 14.934], [-4.681, -0.892, 14.916], [-10.842, -0.903, 14.93], [-1.522, 4.483, 14.94], [-3.102, 7.144, 14.925], [-7.75, 0.955, 17.081], [-9.215, 3.583, 17.111], [-4.828, 0.886, 17.176], [-6.168, 3.659, 17.096], [-7.927, 6.252, 17.141], [-1.538, 0.749, 17.163], [-2.969, 3.591, 17.208], [-4.735, 6.329, 17.127], [-9.32, -1.84, 17.143], [-10.711, 0.879, 17.138], [-1.424, 6.286, 17.144], [-13.934, 7.104, 19.542], [-14.767, 11.068, 19.507], [-16.577, 6.473, 19.62], [-17.448, 10.339, 19.362], [-19.372, 5.674, 19.492], [-20.087, 9.773, 19.308], [-22.132, 5.018, 19.427], [-22.876, 9.088, 19.444], [-13.0, 9.43, 19.421], [-12.294, 5.341, 19.15], [-15.648, 8.773, 19.611], [-14.873, 4.756, 19.272], [-18.431, 7.97, 19.294], [-17.392, 4.212, 19.053], [-21.198, 7.349, 19.091], [-20.338, 3.365, 19.278], [-14.28, 9.135, 21.588], [-13.564, 5.044, 21.467], [-17.112, 8.389, 21.528], [-16.273, 4.426, 21.447], [-19.816, 7.734, 21.417], [-18.922, 3.76, 21.366], [-22.39, 7.115, 21.466], [-21.733, 3.021, 21.407], [-12.561, 7.428, 21.598], [-13.333, 11.431, 21.558], [-15.266, 6.798, 21.627], [-16.138, 10.726, 21.535], [-18.063, 6.085, 21.597], [-18.804, 10.1, 21.548], [-20.747, 5.326, 21.559], [-21.451, 9.516, 21.519], [-13.942, 7.083, 23.636], [-14.717, 11.108, 23.636], [-16.653, 6.412, 23.636], [-17.428, 10.437, 23.636], [-19.365, 5.741, 23.636], [-20.14, 9.766, 23.636], [-22.077, 5.07, 23.636], [-22.851, 9.096, 23.636], [-12.973, 9.431, 23.636], [-12.199, 5.405, 23.636], [-15.685, 8.76, 23.636], [-14.91, 4.734, 23.636], [-18.396, 8.089, 23.636], [-17.622, 4.063, 23.636], [-21.108, 7.418, 23.636], [-20.333, 3.392, 23.636], [-14.329, 9.096, 25.691], [-13.554, 5.07, 25.691], [-17.041, 8.424, 25.691], [-16.266, 4.399, 25.691], [-19.752, 7.754, 25.691], [-18.978, 3.728, 25.691], [-22.464, 7.083, 25.691], [-21.689, 3.057, 25.691], [-12.586, 7.418, 25.691], [-13.361, 11.444, 25.691], [-15.298, 6.747, 25.691], [-16.072, 10.773, 25.691], [-18.009, 6.076, 25.691], [-18.784, 10.102, 25.691], [-20.721, 5.405, 25.691], [-21.496, 9.431, 25.691]]}, "run_times": ["search of a film's placings with PET-MAD (152 atoms): 69 s on 16 vCPUs (AMD EPYC).", "r²SCAN+rVV10 relaxation of a slab, 5 runs (64 to 152 atoms): 47 to 936 s each on 16 vCPUs (AMD EPYC, Intel Xeon)."]}